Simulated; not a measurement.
{"material": "amorphous Ge₂₅Si₂₅Te₅₀", "nominal_atomic_percent": {"Ge": 25.0, "Si": 25.0, "Te": 50.0}, "how_its_cells_were_made": "A learned potential (a NEP) cooled 6 melts of about 100 atoms (starting temperature 1200 K) at 0.7 K/ps, under 0.3 GPa, and another, PET-MAD, annealed them. VASP, in r²SCAN+rVV10 without spin, then relaxed each glass's atoms and volume at 0 K. The melts were cooled under a load, which was chosen to bring six trial glasses near their measured densities. So fast a quench leaves more disorder than a real glass has, and the composition may really crystallise or unmix.", "cell": "Number 4 of 6. One cell's values scatter about the glass's.", "atoms_in_the_cell": {"Ge": 25, "Si": 25, "Te": 50}, "structure": {"method": "A learned potential's quench, last relaxed in r²SCAN+rVV10 by our DFT code.", "cubic_cell_side_angstrom": 14.61, "positions_angstrom": {"Ge": [[5.25, 2.99, 14.18], [12.4, 9.93, 10.79], [11.18, 10.63, 6.66], [4.36, 0.91, 13.1], [6.37, 14.1, 13.81], [12.78, 13.73, 4.23], [5.87, 12.98, 2.9], [13.38, 13.47, 11.94], [12.89, 11.64, 2.91], [12.04, 12.99, 6.43], [12.25, 7.81, 4.34], [6.62, 0.74, 2.66], [0.27, 7.4, 7.66], [2.87, 0.2, 1.93], [11.84, 8.47, 13.96], [9.57, 9.32, 9.82], [9.5, 5.49, 4.41], [6.3, 8.06, 11.15], [4.8, 6.75, 0.25], [7.29, 4.33, 4.69], [3.93, 3.29, 3.37], [7.87, 2.05, 11.74], [2.64, 8.39, 11.19], [7.58, 1.84, 4.73], [0.3, 0.29, 13.38]], "Si": [[11.91, 10.82, 14.55], [13.18, 7.98, 12.0], [10.02, 6.0, 2.08], [6.57, 11.5, 4.62], [10.51, 0.13, 7.02], [5.37, 12.11, 6.55], [5.5, 10.33, 8.08], [8.73, 13.26, 7.41], [10.39, 4.03, 13.52], [9.29, 5.77, 12.37], [4.34, 0.66, 10.68], [13.41, 14.53, 9.72], [12.68, 5.83, 11.28], [4.67, 1.81, 1.67], [6.48, 13.92, 7.57], [3.7, 8.97, 3.66], [3.64, 8.87, 7.98], [5.99, 13.8, 9.88], [0.86, 1.4, 2.52], [6.0, 1.39, 6.49], [9.57, 7.77, 13.55], [0.66, 1.35, 9.86], [3.53, 12.96, 3.38], [9.95, 1.57, 5.2], [6.24, 2.99, 8.16]], "Te": [[5.98, 11.85, 0.53], [14.55, 11.18, 11.85], [14.26, 11.19, 0.74], [7.53, 8.84, 8.0], [10.53, 11.0, 2.04], [2.38, 14.12, 9.59], [8.36, 9.66, 12.34], [1.03, 2.44, 12.09], [11.01, 0.63, 3.09], [9.99, 11.97, 9.2], [13.57, 10.01, 4.86], [7.88, 13.85, 11.61], [11.5, 1.35, 8.98], [6.44, 5.23, 7.03], [5.48, 5.39, 3.12], [5.24, 11.43, 10.38], [13.81, 6.11, 5.51], [9.81, 7.88, 5.42], [1.8, 10.02, 9.29], [3.67, 1.95, 5.62], [13.57, 1.09, 0.86], [3.91, 6.8, 9.46], [4.43, 8.9, 13.07], [6.83, 5.52, 12.13], [3.02, 12.77, 5.87], [0.28, 0.46, 4.79], [0.89, 7.55, 12.93], [10.49, 1.84, 12.4], [9.51, 3.72, 1.23], [10.46, 5.7, 10.12], [2.66, 7.99, 5.8], [8.28, 0.53, 0.66], [3.34, 4.81, 13.74], [12.42, 6.95, 1.66], [0.26, 5.35, 9.93], [8.4, 2.3, 9.11], [0.29, 3.23, 8.14], [2.59, 13.67, 14.14], [12.84, 4.67, 13.56], [6.23, 9.05, 4.01], [8.96, 12.2, 5.07], [12.66, 8.8, 8.37], [2.76, 7.25, 2.05], [1.42, 3.84, 2.86], [2.59, 10.84, 2.4], [4.41, 3.06, 9.9], [8.4, 7.72, 1.19], [11.04, 3.81, 5.72], [14.11, 12.87, 7.99], [11.15, 12.81, 13.16]]}}, "density": {"method": "The volume that VASP's r²SCAN+rVV10 gave after the learned potential's quench.", "known_error": "It was about 4% under the measured density in 32 chalcogenide glasses and films.", "g_per_cm3": 4.74}, "thermal_conductivity": {"method": "Calculated by the harmonic theory of Allen and Feldman, in r²SCAN+rVV10 without spin, by our plane-wave PAW DFT code. That relaxed the cell's atoms again at its volume, to 0.003 eV/Å, and found its force constants by perturbation theory, at 300 eV and Γ. They were interpolated to 4×4×4 wavevectors, with the long-ranged forces of the Born charges. A mode's diffusivity sums its couplings to the others by the heat flux, and we gave that sum's delta function a Gaussian's standard deviation of 0.39 meV, which is four spacings of the lower half of the modes. The modes have Bose–Einstein statistics, and the structure is frozen at every temperature. Anharmonicity, the long free paths of sound waves, any electrons' heat and a film's interfaces are left out.", "known_error": "It usually reads low, and it failed its check on changes. For about 35 chalcogenide glasses and films at room temperature, it gave a median of about 0.75 of the measured value, and 0.6 to 1.15 for eight in ten. Most bulk selenides read about 0.7, as did Ge₂Sb₂Te₅, the best-measured film, while one laboratory's films and two Te-rich glasses mostly read high. It followed the changes among bulk Ge–Ga–Se glasses, but among like tellurides it did worse than assuming none. Other temperatures are unchecked, and many such glasses soften or crystallise below 600 K.", "at_300_k_w_per_m_k": 0.145, "along_x_y_and_z_at_300_k_w_per_m_k": [0.144, 0.131, 0.161], "by_temperature_w_per_m_k": {"100 K": 0.133, "150 K": 0.14, "200 K": 0.143, "250 K": 0.144, "300 K": 0.145, "400 K": 0.146, "500 K": 0.146, "600 K": 0.147}}, "dielectric_response": {"method": "Perturbation theory in r²SCAN+rVV10 by our DFT code, on one shifted k-point, with the ions' part from the harmonic modes at Γ. One soft mode can dominate that part in a cell.", "known_error": "These weren't checked against measurements, and defect levels in a quenched cell's gap can inflate them. In 99 chalcogenide cells the electronic constant was a median 6% above that of a method in VASP, and the static one 9%. In this cell, the program warned that the k-points may be too few for this response.", "electronic_dielectric_constant": 13.1, "static_dielectric_constant": 19.1, "mean_born_charges_e": {"Ge": 1.44, "Si": 1.16, "Te": -1.3}}, "run_times": ["r²SCAN+rVV10 relaxation, perturbation theory with a field and Allen–Feldman sums in our DFT code (100 atoms): 1,028 s on 16 vCPUs (AMD EPYC)."]}